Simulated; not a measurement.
{"formula": "Ca4Mg3Zn2", "space_group": "C2/m", "property": "optical response and colour of a metal", "method": {"name": "r²SCAN", "program": "dft", "known_error": "In our tests on 21 metals, its reflectance near 633 nm missed the measured one by 4 percentage points in the median, but by 19 to 28 in copper, TiN and AuAl₂, and in an earlier test by 38 in VN."}, "notes": ["The spectrum is that of independent particles, without local fields or spin–orbit coupling. The free electrons' damping isn't calculated, but taken as 0.1 eV. The transitions between bands are smeared by 0.1 eV, and their lifetimes, which would smooth peaks and dips, are left out.", "A reflectance is a flat surface's at normal incidence, and the colour is that of its mirror reflection in daylight. They and ε are means over polarisations. The film is free-standing and has that mean ε, and the sunlight is AM1.5G. The sphere is far smaller than the wavelength, and a value for a range is a mean over photon energy.", "The lowest plasmon is taken as the first energy at which ε₁ rises through zero with an ε₂ under 2, or under 5 if that zero is sharp. The strongest peak of energy loss can lie far higher. Over 8 eV ε₁ often grazes zero, so the plasmon can be many eV wide, and another zero could have counted. Its energy hasn't been tested against measurement."], "structure": {"cell": {"a": 16.181, "b": 4.445, "c": 7.496, "beta": 107.56}, "sites": [["Ca", "4i", 0.2306, 0, 0.1911], ["Ca", "4i", 0.4203, 0, 0.6462], ["Mg", "2a", 0, 0, 0], ["Mg", "4i", 0.0932, 0, 0.7037], ["Zn", "4i", 0.3963, 0, 0.0497]], "relaxed_in": "r²SCAN", "starting_structure": "a calculated one from the Alexandria database"}, "values": {"unscreened_plasma_energy_of_free_electrons_eV": 3.81, "least_unscreened_plasma_energy_over_polarisations_eV": 2.98, "polarisation_of_plasmon_and_onset": "in the direction in which the crystal conducts best", "lowest_plasmon_eV": 10.16, "interband_onset_eV": null, "reflectance_percent": {"450 nm": 67, "550 nm": 74, "633 nm": 75, "650 nm": 75}, "permittivity_at_633_nm": {"ε1": -13, "ε2": 9.5}, "interband_ε2": {"0.5 eV": 102, "0.75 eV": 64, "1 eV": 41, "1.25 eV": 24, "1.5 eV": 16, "2 eV": 8.8, "3 eV": 4.0, "5 eV": 2.9}, "plasmonic_quality_−ε1/ε2_at_633_nm": 1.4, "colour_CIELAB": {"L*": 89, "a*": -1, "b*": 5, "C*": 5}, "sunlight_absorbed_by_an_opaque_piece_percent": 24, "daylight_through_a_10_nm_film_percent": 42, "width_of_hyperbolic_range_eV": 0.0, "absorption_of_a_small_sphere_in_water_um2_per_um3": {"400 to 700 nm": 32, "700 to 1350 nm": 3.6}, "mean_interband_ε2_from_800_to_2500_nm": 45}, "ground_state": {"method": "r²SCAN", "program": "dft", "energy_above_hull_meV_per_atom": 58, "magnetic_order": "none"}, "notes_on_the_results": {"notes": ["The free electrons' plasma energy is 3.81 eV (4.7 along b, 3.6 at 52° from c and 3.0 at 34° from a). The plasmon is given for light polarised in the direction in which the crystal conducts best. With the transitions between bands, the lowest plasmon lies at 10.16 eV, where that polarisation's ε₁ rises through zero and ε₂, with the free electrons' part, is 0.26.", "Up to 8 eV, the mean ε₂ of the transitions between bands has a local peak of 3.0 at 4.8 eV. For light polarised in the direction in which the crystal conducts best, the ε₂ of the transitions between bands is already over 1 at 0.3 eV, the lowest energy that is looked at, so no onset is given. A clear window, in which it stays under 1 just above the plasmon, is looked for only where the plasmon lies under 5 eV.", "At 633 nm, depending on the polarisation, the reflectance runs from 70 to 78%, a contrast of 8 points.", "Between 0.5 and 5 eV, a small sphere of it in water absorbs with its most prominent peak at 4.00 eV, where its cross-section for each volume is 138 μm² per μm³ and ε is −2.6 + 2.3i for the polarisation that absorbs most. The sphere's plasmon needs ε₁ near −3.5 and a small ε₂.", "From 0.3 eV, the lowest energy that is looked at, to 0.49 eV, ε₁ is negative for one polarisation and positive for another. But to count as hyperbolic it has to be larger in size than ε₂ in both, and no such range is 0.05 eV wide. Within that stretch it comes nearest at 0.39 eV, where ε is −141 + 161i along b and 8.8 + 145i at 36° from c."]}, "run_times": {"this_property": ["r²SCAN single point with independent-particle optics (9 atoms, 240 k-points, 120-point k-mesh for the optics, 139 bands, k·p interpolation between the k-points): 1.9 min on 4 vCPUs (AMD EPYC)."]}}